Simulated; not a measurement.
{"material": "amorphous Si₀.₆Nb₀.₄O₁.₆N₀.₄ on GaN", "family": "amorphous insulators on GaN and silicon carbide", "design": {"channel": "GaN", "host": "Si", "guest": "Nb", "share": 0.4, "nitrogen": 0.2}, "what": "one periodic stack of amorphous Si₀.₆Nb₀.₄O₁.₆N₀.₄ and GaN(0001), with two interfaces", "formula": "Ga120Nb16H18N138O70Si24", "method": "Quenched from the melt with the learned potential PET-MAD, and partly relaxed in r²SCAN with the channel's inner planes held. The barriers use this stack's line-up, HSE06 edges for the channel, and dielectric-dependent PBE0 edges for the vibrating glass. The channel is two mirrored halves, whose backs are capped with hydrogen and face each other across a gap.", "check_against_measurements": {"summary": "Barriers for holes were compared with 18 photoemission values from three groups, mostly of simple oxides on GaN. A change of insulator within one group's values was 0.63 eV off, against 1.03 eV for predicting no change, but among the metal oxides alone it was hardly better than predicting no change. Barriers for electrons failed the same check (1.6 eV off, no better than no change), and oxynitrides, the interface's own dipole and the other properties are unchecked.", "properties": {"barrier for holes": {"bar": "missed, with an error in a change of 0.63 eV, where 0.5 was allowed and predicting no change gives 1.03", "least_change_taken_as_resolved": "0.65 eV"}}, "failed": {"barrier for electrons": "an error in a change of 1.63 eV, against a bar of 0.50 and 1.60 for predicting no change"}}, "known_limit": "Against 12 measured cases on GaN and SiC, ten of this method's conduction edges were within about 0.8 eV, as often high as low. MgO's was about 3 eV too low, and that of an oxide of Al and Ti 1.5 eV too high. So a change in the barrier for electrons between insulators was no better than predicting none.", "caveats": ["By our own rule, a cell is partly crystallised if its cations' strongest Bragg peak is over half a perfect crystal's. Glassy ones have 0.15 to 0.4 of it, and some lie between.", "The hybrid's gaps of these glasses can miss those of real films by about 2 eV either way. Silica's is 9.9 eV against a measured 8.9 (Afanas'ev and Stesmans, 2000), and MgO's barriers on GaN are 2.3 eV for holes and 0.1 for electrons, against a measured 1.2 and 2.8 (Supardan and colleagues, 2019)."], "against_photoemission": "This very pair wasn't compared. In the check's SiO₂ on GaN, the barrier for holes is within 0.1 eV of the median of 2 series of measurements (whose values span 1.2 eV). Nitrogen moves the valence edge, and this design may miss by another amount.", "quench_ps": 13.8, "partly_crystallised": false, "strongest_bragg_peak_of_the_cations": 0.184, "barriers_ev": {"electrons": 1.727, "holes": 0.314}, "r2scan_gap_at_one_k_point_ev": 0.987, "largest_force_left_ev_angstrom": 0.095, "structure_from_learned_potential": {"lattice_angstrom": [[9.567, 5.524, 0.0], [-9.567, 5.524, 0.0], [0.0, 0.0, 47.783]], "sites_fractional": [["Ga", 0.9958, 0.4942, 0.587], ["Ga", 0.145, 0.8225, 0.5884], ["Ga", 0.9985, 0.0021, 0.5786], ["Ga", 0.1668, 0.3328, 0.5882], ["Ga", 0.335, 0.6674, 0.5876], ["Ga", 0.3321, 0.1628, 0.5868], ["Ga", 0.4961, 0.4963, 0.5899], ["Ga", 0.6638, 0.8325, 0.5859], ["Ga", 0.4946, 0.9933, 0.5879], ["Ga", 0.6585, 0.3272, 0.5867], ["Ga", 0.8478, 0.6745, 0.5883], ["Ga", 0.8282, 0.1661, 0.5879], ["N", 0.1632, 0.6642, 0.5752], ["N", 0.322, 0.9903, 0.5758], ["N", 0.1683, 0.1673, 0.5732], ["N", 0.3324, 0.499, 0.5743], ["N", 0.4976, 0.8324, 0.572], ["N", 0.4951, 0.3309, 0.5736], ["N", 0.6698, 0.6633, 0.5768], ["N", 0.8317, 0.0027, 0.5734], ["N", 0.6604, 0.1609, 0.5734], ["N", 0.8287, 0.4975, 0.5745], ["N", 0.9966, 0.838, 0.5695], ["N", 0.9997, 0.3298, 0.5743], ["Ga", 0.1669, 0.6665, 0.5336], ["Ga", 0.3318, 0.9982, 0.5337], ["Ga", 0.1691, 0.1689, 0.5319], ["Ga", 0.3338, 0.5004, 0.5335], ["Ga", 0.499, 0.8334, 0.5323], ["Ga", 0.4998, 0.3338, 0.5329], ["Ga", 0.6671, 0.6653, 0.5341], ["Ga", 0.8311, 0.0006, 0.5319], ["Ga", 0.6655, 0.1655, 0.5329], ["Ga", 0.8325, 0.4996, 0.5333], ["Ga", 0.9999, 0.8323, 0.5303], ["Ga", 0.0003, 0.3329, 0.5332], ["N", 0.0, 0.5, 0.5194], ["N", 0.1667, 0.8333, 0.5194], ["N", 0.0, 0.0, 0.5194], ["N", 0.1667, 0.3333, 0.5194], ["N", 0.3333, 0.6667, 0.5194], ["N", 0.3333, 0.1667, 0.5194], ["N", 0.5, 0.5, 0.5194], ["N", 0.6667, 0.8333, 0.5194], ["N", 0.5, 0.0, 0.5194], ["N", 0.6667, 0.3333, 0.5194], ["N", 0.8333, 0.6667, 0.5194], ["N", 0.8333, 0.1667, 0.5194], ["Ga", 0.0, 0.5, 0.4785], ["Ga", 0.1667, 0.8333, 0.4785], ["Ga", 0.0, 0.0, 0.4785], ["Ga", 0.1667, 0.3333, 0.4785], ["Ga", 0.3333, 0.6667, 0.4785], ["Ga", 0.3333, 0.1667, 0.4785], ["Ga", 0.5, 0.5, 0.4785], ["Ga", 0.6667, 0.8333, 0.4785], ["Ga", 0.5, 0.0, 0.4785], ["Ga", 0.6667, 0.3333, 0.4785], ["Ga", 0.8333, 0.6667, 0.4785], ["Ga", 0.8333, 0.1667, 0.4785], ["N", 0.1667, 0.6667, 0.4651], ["N", 0.3333, 1.0, 0.4651], ["N", 0.1667, 0.1667, 0.4651], ["N", 0.3333, 0.5, 0.4651], ["N", 0.5, 0.8333, 0.4651], ["N", 0.5, 0.3333, 0.4651], ["N", 0.6667, 0.6667, 0.4651], ["N", 0.8333, 1.0, 0.4651], ["N", 0.6667, 0.1667, 0.4651], ["N", 0.8333, 0.5, 0.4651], ["N", 0.0, 0.8333, 0.4651], ["N", 1.0, 0.3333, 0.4651], ["Ga", 0.1667, 0.6667, 0.4241], ["Ga", 0.3333, 1.0, 0.4241], ["Ga", 0.1667, 0.1667, 0.4241], ["Ga", 0.3333, 0.5, 0.4241], ["Ga", 0.5, 0.8333, 0.4241], ["Ga", 0.5, 0.3333, 0.4241], ["Ga", 0.6667, 0.6667, 0.4241], ["Ga", 0.8333, 1.0, 0.4241], ["Ga", 0.6667, 0.1667, 0.4241], ["Ga", 0.8333, 0.5, 0.4241], ["Ga", 0.0, 0.8333, 0.4241], ["Ga", 1.0, 0.3333, 0.4241], ["N", 0.0, 0.5, 0.4107], ["N", 0.1667, 0.8333, 0.4107], ["N", 0.0, 0.0, 0.4107], ["N", 0.1667, 0.3333, 0.4107], ["N", 0.3333, 0.6667, 0.4107], ["N", 0.3333, 0.1667, 0.4107], ["N", 0.5, 0.5, 0.4107], ["N", 0.6667, 0.8333, 0.4107], ["N", 0.5, 0.0, 0.4107], ["N", 0.6667, 0.3333, 0.4107], ["N", 0.8333, 0.6667, 0.4107], ["N", 0.8333, 0.1667, 0.4107], ["Ga", 0.0, 0.5, 0.3698], ["Ga", 0.1667, 0.8333, 0.3698], ["Ga", 0.0, 0.0, 0.3698], ["Ga", 0.1667, 0.3333, 0.3698], ["Ga", 0.3333, 0.6667, 0.3698], ["Ga", 0.3333, 0.1667, 0.3698], ["Ga", 0.5, 0.5, 0.3698], ["Ga", 0.6667, 0.8333, 0.3698], ["Ga", 0.5, 0.0, 0.3698], ["Ga", 0.6667, 0.3333, 0.3698], ["Ga", 0.8333, 0.6667, 0.3698], ["Ga", 0.8333, 0.1667, 0.3698], ["N", 0.1667, 0.6667, 0.3564], ["N", 0.3333, 1.0, 0.3564], ["N", 0.1667, 0.1667, 0.3564], ["N", 0.3333, 0.5, 0.3564], ["N", 0.5, 0.8333, 0.3564], ["N", 0.5, 0.3333, 0.3564], ["N", 0.6667, 0.6667, 0.3564], ["N", 0.8333, 1.0, 0.3564], ["N", 0.6667, 0.1667, 0.3564], ["N", 0.8333, 0.5, 0.3564], ["N", 0.0, 0.8333, 0.3564], ["N", 1.0, 0.3333, 0.3564], ["H", 0.3333, 1.0, 0.335], ["H", 0.1667, 0.1667, 0.335], ["H", 0.3333, 0.5, 0.335], ["H", 0.5, 0.8333, 0.335], ["H", 0.6667, 0.6667, 0.335], ["H", 0.6667, 0.1667, 0.335], ["H", 0.8333, 0.5, 0.335], ["H", 0.0, 0.8333, 0.335], ["H", 1.0, 0.3333, 0.335], ["Ga", 0.0102, 0.5092, 0.9996], ["Ga", 0.1721, 0.8407, 0.0015], ["Ga", 0.0032, 0.0029, 0.9966], ["Ga", 0.1657, 0.3305, 0.0051], ["Ga", 0.3423, 0.6723, 0.0043], ["Ga", 0.3358, 0.1753, 0.0004], ["Ga", 0.504, 0.5027, 0.0018], ["Ga", 0.668, 0.8332, 0.0009], ["Ga", 0.5099, 0.0084, 0.0], ["Ga", 0.6674, 0.3358, 0.0005], ["Ga", 0.8308, 0.6706, 0.9974], ["Ga", 0.8484, 0.1692, 0.999], ["N", 0.1732, 0.6743, 0.0141], ["N", 0.3398, 0.0083, 0.0124], ["N", 0.165, 0.1647, 0.014], ["N", 0.3332, 0.4991, 0.014], ["N", 0.5061, 0.8419, 0.0145], ["N", 0.5041, 0.3354, 0.0151], ["N", 0.6689, 0.6683, 0.0151], ["N", 0.8368, 0.9986, 0.013], ["N", 0.6802, 0.1742, 0.0128], ["N", 0.8376, 0.5043, 0.0108], ["N", 0.0005, 0.8328, 0.0125], ["N", 0.004, 0.3407, 0.0137], ["Ga", 0.1667, 0.6676, 0.055], ["Ga", 0.3347, 0.0014, 0.0541], ["Ga", 0.1657, 0.1643, 0.0549], ["Ga", 0.3342, 0.4999, 0.0555], ["Ga", 0.5024, 0.8358, 0.055], ["Ga", 0.5007, 0.3334, 0.0551], ["Ga", 0.6678, 0.6673, 0.0549], ["Ga", 0.8342, 0.9995, 0.0539], ["Ga", 0.669, 0.168, 0.054], ["Ga", 0.8336, 0.5014, 0.0533], ["Ga", 0.9988, 0.8329, 0.0536], ["Ga", 0.9989, 0.3339, 0.0549], ["N", 0.0, 0.5, 0.0677], ["N", 0.1667, 0.8333, 0.0677], ["N", 0.0, 0.0, 0.0677], ["N", 0.1667, 0.3333, 0.0677], ["N", 0.3333, 0.6667, 0.0677], ["N", 0.3333, 0.1667, 0.0677], ["N", 0.5, 0.5, 0.0677], ["N", 0.6667, 0.8333, 0.0677], ["N", 0.5, 0.0, 0.0677], ["N", 0.6667, 0.3333, 0.0677], ["N", 0.8333, 0.6667, 0.0677], ["N", 0.8333, 0.1667, 0.0677], ["Ga", 0.0, 0.5, 0.1087], ["Ga", 0.1667, 0.8333, 0.1087], ["Ga", 0.0, 0.0, 0.1087], ["Ga", 0.1667, 0.3333, 0.1087], ["Ga", 0.3333, 0.6667, 0.1087], ["Ga", 0.3333, 0.1667, 0.1087], ["Ga", 0.5, 0.5, 0.1087], ["Ga", 0.6667, 0.8333, 0.1087], ["Ga", 0.5, 0.0, 0.1087], ["Ga", 0.6667, 0.3333, 0.1087], ["Ga", 0.8333, 0.6667, 0.1087], ["Ga", 0.8333, 0.1667, 0.1087], ["N", 0.1667, 0.6667, 0.1221], ["N", 0.3333, 1.0, 0.1221], ["N", 0.1667, 0.1667, 0.1221], ["N", 0.3333, 0.5, 0.1221], ["N", 0.5, 0.8333, 0.1221], ["N", 0.5, 0.3333, 0.1221], ["N", 0.6667, 0.6667, 0.1221], ["N", 0.8333, 1.0, 0.1221], ["N", 0.6667, 0.1667, 0.1221], ["N", 0.8333, 0.5, 0.1221], ["N", 0.0, 0.8333, 0.1221], ["N", 1.0, 0.3333, 0.1221], ["Ga", 0.1667, 0.6667, 0.1631], ["Ga", 0.3333, 1.0, 0.1631], ["Ga", 0.1667, 0.1667, 0.1631], ["Ga", 0.3333, 0.5, 0.1631], ["Ga", 0.5, 0.8333, 0.1631], ["Ga", 0.5, 0.3333, 0.1631], ["Ga", 0.6667, 0.6667, 0.1631], ["Ga", 0.8333, 1.0, 0.1631], ["Ga", 0.6667, 0.1667, 0.1631], ["Ga", 0.8333, 0.5, 0.1631], ["Ga", 0.0, 0.8333, 0.1631], ["Ga", 1.0, 0.3333, 0.1631], ["N", 0.0, 0.5, 0.1765], ["N", 0.1667, 0.8333, 0.1765], ["N", 0.0, 0.0, 0.1765], ["N", 0.1667, 0.3333, 0.1765], ["N", 0.3333, 0.6667, 0.1765], ["N", 0.3333, 0.1667, 0.1765], ["N", 0.5, 0.5, 0.1765], ["N", 0.6667, 0.8333, 0.1765], ["N", 0.5, 0.0, 0.1765], ["N", 0.6667, 0.3333, 0.1765], ["N", 0.8333, 0.6667, 0.1765], ["N", 0.8333, 0.1667, 0.1765], ["Ga", 0.0, 0.5, 0.2174], ["Ga", 0.1667, 0.8333, 0.2174], ["Ga", 0.0, 0.0, 0.2174], ["Ga", 0.1667, 0.3333, 0.2174], ["Ga", 0.3333, 0.6667, 0.2174], ["Ga", 0.3333, 0.1667, 0.2174], ["Ga", 0.5, 0.5, 0.2174], ["Ga", 0.6667, 0.8333, 0.2174], ["Ga", 0.5, 0.0, 0.2174], ["Ga", 0.6667, 0.3333, 0.2174], ["Ga", 0.8333, 0.6667, 0.2174], ["Ga", 0.8333, 0.1667, 0.2174], ["N", 0.1667, 0.6667, 0.2308], ["N", 0.3333, 1.0, 0.2308], ["N", 0.1667, 0.1667, 0.2308], ["N", 0.3333, 0.5, 0.2308], ["N", 0.5, 0.8333, 0.2308], ["N", 0.5, 0.3333, 0.2308], ["N", 0.6667, 0.6667, 0.2308], ["N", 0.8333, 1.0, 0.2308], ["N", 0.6667, 0.1667, 0.2308], ["N", 0.8333, 0.5, 0.2308], ["N", 0.0, 0.8333, 0.2308], ["N", 1.0, 0.3333, 0.2308], ["H", 0.3333, 1.0, 0.2522], ["H", 0.1667, 0.1667, 0.2522], ["H", 0.3333, 0.5, 0.2522], ["H", 0.5, 0.8333, 0.2522], ["H", 0.6667, 0.6667, 0.2522], ["H", 0.6667, 0.1667, 0.2522], ["H", 0.8333, 0.5, 0.2522], ["H", 0.0, 0.8333, 0.2522], ["H", 1.0, 0.3333, 0.2522], ["O", 0.4118, 0.7777, 0.8546], ["O", 0.071, 0.0058, 0.6977], ["O", 0.2703, 0.7803, 0.714], ["O", 0.6263, 0.2815, 0.6244], ["Nb", 0.6051, 0.738, 0.6959], ["O", 0.5926, 0.3021, 0.9599], ["N", 0.3605, 0.0237, 0.6829], ["O", 0.4454, 0.0005, 0.7487], ["Nb", 0.0157, 0.7359, 0.7689], ["O", 0.3903, 0.6487, 0.7581], ["N", 0.4821, 0.3425, 0.9134], ["O", 0.4761, 0.1697, 0.7881], ["O", 0.6545, 0.8026, 0.9635], ["O", 0.0049, 0.7021, 0.6941], ["Si", 0.4742, 0.3518, 0.9496], ["Si", 0.3498, 0.5166, 0.8346], ["Si", 0.6183, 0.3087, 0.7794], ["Si", 0.5105, 0.8305, 0.6365], ["Si", 0.9403, 0.1554, 0.9353], ["Nb", 0.4774, 0.7088, 0.8942], ["Si", 0.3236, 0.3126, 0.6381], ["O", 0.1788, 0.0715, 0.8253], ["Nb", 0.4649, 0.1055, 0.6502], ["O", 0.8894, 0.9194, 0.7432], ["Si", 0.9838, 0.3439, 0.7084], ["O", 0.6191, 0.5807, 0.7152], ["O", 0.7699, 0.0747, 0.9317], ["N", 0.589, 0.6539, 0.9158], ["O", 0.1034, 0.1975, 0.8641], ["N", 0.3177, 0.3586, 0.828], ["O", 0.6597, 0.8129, 0.7776], ["O", 0.7632, 0.654, 0.8325], ["O", 0.6366, 0.4202, 0.8583], ["Nb", 0.9792, 0.6276, 0.6486], ["O", 0.0516, 0.6628, 0.8782], ["Si", 0.1358, 0.6653, 0.6971], ["O", 0.3637, 0.6929, 0.9654], ["O", 0.8821, 0.4851, 0.8314], ["O", 0.0562, 0.9705, 0.962], ["Si", 0.6967, 0.0669, 0.9012], ["O", 0.8057, 0.7996, 0.6868], ["O", 0.2921, 0.1397, 0.7283], ["Nb", 0.7887, 0.3093, 0.6483], ["O", 0.0035, 0.8205, 0.8047], ["O", 0.9695, 0.1618, 0.9689], ["Nb", 0.406, 0.1401, 0.8985], ["O", 0.2067, 0.846, 0.9602], ["N", 0.1131, 0.5159, 0.7134], ["N", 0.9902, 0.3279, 0.7922], ["O", 0.4626, 0.4499, 0.6275], ["O", 0.5434, 0.8267, 0.6692], ["O", 0.654, 0.4243, 0.8033], ["O", 0.9039, 0.3415, 0.6803], ["Si", 0.8094, 0.9462, 0.7695], ["Si", 0.1641, 0.9298, 0.8144], ["N", 0.5188, 0.5084, 0.9629], ["Si", 0.65, 0.666, 0.9503], ["O", 0.0002, 0.3172, 0.9242], ["O", 0.0325, 0.7826, 0.921], ["O", 0.2561, 0.0455, 0.9234], ["Nb", 0.5836, 0.5055, 0.8869], ["Nb", 0.2462, 0.7748, 0.8686], ["O", 0.545, 0.0459, 0.9626], ["N", 0.484, 0.928, 0.8045], ["N", 0.063, 0.5296, 0.9603], ["O", 0.8288, 0.121, 0.8793], ["Nb", 0.039, 0.4855, 0.8116], ["O", 0.6583, 0.8656, 0.6225], ["O", 0.2029, 0.5333, 0.8371], ["O", 0.306, 0.2866, 0.6723], ["Nb", 0.821, 0.8504, 0.8303], ["O", 0.8976, 0.4948, 0.9171], ["Si", 0.7401, 0.4963, 0.831], ["N", 0.9963, 0.7459, 0.6186], ["Nb", 0.3152, 0.9768, 0.7211], ["Nb", 0.1983, 0.2032, 0.7046], ["O", 0.5626, 0.5547, 0.7687], ["Si", 0.9588, 0.0827, 0.8788], ["Si", 0.5158, 0.6633, 0.7789], ["O", 0.7961, 0.6695, 0.9592], ["O", 0.0433, 0.2366, 0.7032], ["Si", 0.936, 0.6424, 0.9018], ["N", 0.2898, 0.6766, 0.9072], ["O", 0.6336, 0.1836, 0.6709], ["O", 0.8954, 0.9755, 0.7988], ["O", 0.1832, 0.2996, 0.6253], ["N", 0.8438, 0.6557, 0.7493], ["N", 0.0673, 0.6106, 0.7812], ["N", 0.6049, 0.156, 0.9097], ["Si", 0.6623, 0.5423, 0.7446], ["O", 0.1159, 0.8636, 0.7378], ["O", 0.1553, 0.6582, 0.6636], ["Si", 0.2325, 0.2121, 0.8443], ["O", 0.2518, 0.9355, 0.7868], ["O", 0.3367, 0.1786, 0.8674], ["O", 0.9958, 0.084, 0.9129], ["O", 0.6622, 0.87, 0.8367], ["O", 0.6218, 0.8421, 0.7235], ["O", 0.7361, 0.2655, 0.7798], ["Si", 0.6376, 0.1882, 0.9454], ["Si", 0.9407, 0.4103, 0.9382], ["N", 0.9106, 0.9297, 0.8626], ["O", 0.3382, 0.172, 0.6276], ["O", 0.9668, 0.474, 0.6256], ["O", 0.5887, 0.9053, 0.895], ["O", 0.3791, 0.6882, 0.6247], ["N", 0.4545, 0.6513, 0.812], ["O", 0.7882, 0.6232, 0.893], ["O", 0.2644, 0.364, 0.7317], ["O", 0.6229, 0.3801, 0.7493], ["O", 0.7995, 0.0817, 0.7631], ["Nb", 0.9369, 0.832, 0.7139], ["O", 0.8231, 0.193, 0.6258], ["Si", 0.5056, 0.8202, 0.8238], ["Si", 0.1271, 0.9164, 0.9408], ["Si", 0.8605, 0.2459, 0.768], ["O", 0.3398, 0.94, 0.8868], ["O", 0.8035, 0.295, 0.9566], ["O", 0.3324, 0.2344, 0.9645], ["Si", 0.4271, 0.0044, 0.7837], ["Nb", 0.2287, 0.687, 0.944], ["O", 0.8943, 0.308, 0.7365], ["Nb", 0.2933, 0.5414, 0.7268], ["N", 0.4736, 0.9657, 0.6284], ["N", 0.4582, 0.5652, 0.8676], ["O", 0.2049, 0.85, 0.838], ["O", 0.7977, 0.4976, 0.6574], ["O", 0.3994, 0.5923, 0.6958]]}, "structure_after_r2scan": {"lattice_angstrom": [[9.567, 5.524, 0.0], [-9.567, 5.524, 0.0], [0.0, 0.0, 47.783]], "sites_fractional": [["Ga", 0.9962, 0.4926, 0.5874], ["Ga", 0.1454, 0.8205, 0.5888], ["Ga", 0.999, 0.0006, 0.5793], ["Ga", 0.167, 0.3309, 0.5882], ["Ga", 0.3353, 0.6657, 0.5877], ["Ga", 0.3325, 0.1614, 0.5871], ["Ga", 0.4953, 0.4938, 0.5902], ["Ga", 0.6636, 0.8306, 0.5861], ["Ga", 0.4952, 0.9918, 0.5884], ["Ga", 0.6591, 0.3255, 0.587], ["Ga", 0.848, 0.6724, 0.5886], ["Ga", 0.8283, 0.1649, 0.5881], ["N", 0.1634, 0.6626, 0.5751], ["N", 0.3229, 0.9894, 0.5758], ["N", 0.1687, 0.1654, 0.5731], ["N", 0.3325, 0.4975, 0.5742], ["N", 0.4977, 0.8311, 0.572], ["N", 0.4956, 0.3295, 0.5737], ["N", 0.6692, 0.6612, 0.5768], ["N", 0.832, 0.0011, 0.5736], ["N", 0.6607, 0.1596, 0.5734], ["N", 0.8293, 0.4957, 0.5745], ["N", 0.997, 0.8365, 0.5698], ["N", 0.0, 0.3284, 0.5743], ["Ga", 0.1669, 0.6663, 0.5338], ["Ga", 0.3318, 0.998, 0.534], ["Ga", 0.1691, 0.1686, 0.5321], ["Ga", 0.3338, 0.5002, 0.5336], ["Ga", 0.499, 0.8334, 0.5325], ["Ga", 0.5, 0.3337, 0.5332], ["Ga", 0.667, 0.6647, 0.5344], ["Ga", 0.8313, 0.0006, 0.5322], ["Ga", 0.6654, 0.1654, 0.5331], ["Ga", 0.8325, 0.4993, 0.5335], ["Ga", 0.9999, 0.8324, 0.5306], ["Ga", 0.0004, 0.3329, 0.5334], ["N", 0.0, 0.5, 0.5194], ["N", 0.1667, 0.8333, 0.5194], ["N", 0.0, 0.0, 0.5194], ["N", 0.1667, 0.3333, 0.5194], ["N", 0.3333, 0.6667, 0.5194], ["N", 0.3333, 0.1667, 0.5194], ["N", 0.5, 0.5, 0.5194], ["N", 0.6667, 0.8333, 0.5194], ["N", 0.5, 0.0, 0.5194], ["N", 0.6667, 0.3333, 0.5194], ["N", 0.8333, 0.6667, 0.5194], ["N", 0.8333, 0.1667, 0.5194], ["Ga", 0.0, 0.5, 0.4785], ["Ga", 0.1667, 0.8333, 0.4785], ["Ga", 0.0, 0.0, 0.4785], ["Ga", 0.1667, 0.3333, 0.4785], ["Ga", 0.3333, 0.6667, 0.4785], ["Ga", 0.3333, 0.1667, 0.4785], ["Ga", 0.5, 0.5, 0.4785], ["Ga", 0.6667, 0.8333, 0.4785], ["Ga", 0.5, 0.0, 0.4785], ["Ga", 0.6667, 0.3333, 0.4785], ["Ga", 0.8333, 0.6667, 0.4785], ["Ga", 0.8333, 0.1667, 0.4785], ["N", 0.1667, 0.6667, 0.4651], ["N", 0.3333, 1.0, 0.4651], ["N", 0.1667, 0.1667, 0.4651], ["N", 0.3333, 0.5, 0.4651], ["N", 0.5, 0.8333, 0.4651], ["N", 0.5, 0.3333, 0.4651], ["N", 0.6667, 0.6667, 0.4651], ["N", 0.8333, 1.0, 0.4651], ["N", 0.6667, 0.1667, 0.4651], ["N", 0.8333, 0.5, 0.4651], ["N", 0.0, 0.8333, 0.4651], ["N", 1.0, 0.3333, 0.4651], ["Ga", 0.1667, 0.6667, 0.4241], ["Ga", 0.3333, 1.0, 0.4241], ["Ga", 0.1667, 0.1667, 0.4241], ["Ga", 0.3333, 0.5, 0.4241], ["Ga", 0.5, 0.8333, 0.4241], ["Ga", 0.5, 0.3333, 0.4241], ["Ga", 0.6667, 0.6667, 0.4241], ["Ga", 0.8333, 1.0, 0.4241], ["Ga", 0.6667, 0.1667, 0.4241], ["Ga", 0.8333, 0.5, 0.4241], ["Ga", 0.0, 0.8333, 0.4241], ["Ga", 1.0, 0.3333, 0.4241], ["N", 0.0, 0.5, 0.4107], ["N", 0.1667, 0.8333, 0.4107], ["N", 0.0, 0.0, 0.4107], ["N", 0.1667, 0.3333, 0.4107], ["N", 0.3333, 0.6667, 0.4107], ["N", 0.3333, 0.1667, 0.4107], ["N", 0.5, 0.5, 0.4107], ["N", 0.6667, 0.8333, 0.4107], ["N", 0.5, 0.0, 0.4107], ["N", 0.6667, 0.3333, 0.4107], ["N", 0.8333, 0.6667, 0.4107], ["N", 0.8333, 0.1667, 0.4107], ["Ga", 0.0, 0.5, 0.3698], ["Ga", 0.1667, 0.8333, 0.3698], ["Ga", 0.0, 0.0, 0.3698], ["Ga", 0.1667, 0.3333, 0.3698], ["Ga", 0.3333, 0.6667, 0.3698], ["Ga", 0.3333, 0.1667, 0.3698], ["Ga", 0.5, 0.5, 0.3698], ["Ga", 0.6667, 0.8333, 0.3698], ["Ga", 0.5, 0.0, 0.3698], ["Ga", 0.6667, 0.3333, 0.3698], ["Ga", 0.8333, 0.6667, 0.3698], ["Ga", 0.8333, 0.1667, 0.3698], ["N", 0.1667, 0.6667, 0.3564], ["N", 0.3333, 1.0, 0.3564], ["N", 0.1667, 0.1667, 0.3564], ["N", 0.3333, 0.5, 0.3564], ["N", 0.5, 0.8333, 0.3564], ["N", 0.5, 0.3333, 0.3564], ["N", 0.6667, 0.6667, 0.3564], ["N", 0.8333, 1.0, 0.3564], ["N", 0.6667, 0.1667, 0.3564], ["N", 0.8333, 0.5, 0.3564], ["N", 0.0, 0.8333, 0.3564], ["N", 1.0, 0.3333, 0.3564], ["H", 0.3333, 1.0, 0.335], ["H", 0.1667, 0.1667, 0.335], ["H", 0.3333, 0.5, 0.335], ["H", 0.5, 0.8333, 0.335], ["H", 0.6667, 0.6667, 0.335], ["H", 0.6667, 0.1667, 0.335], ["H", 0.8333, 0.5, 0.335], ["H", 0.0, 0.8333, 0.335], ["H", 1.0, 0.3333, 0.335], ["Ga", 0.0094, 0.5091, 0.999], ["Ga", 0.1718, 0.841, 0.0013], ["Ga", 0.0022, 0.0021, 0.9964], ["Ga", 0.1641, 0.3292, 0.0035], ["Ga", 0.3409, 0.6723, 0.0034], ["Ga", 0.3354, 0.1757, 0.0002], ["Ga", 0.5037, 0.5026, 0.0014], ["Ga", 0.6672, 0.8331, 0.0005], ["Ga", 0.5094, 0.0081, 0.9996], ["Ga", 0.6666, 0.335, 0.9997], ["Ga", 0.8298, 0.6705, 0.9972], ["Ga", 0.8482, 0.1699, 0.9986], ["N", 0.1725, 0.6744, 0.0141], ["N", 0.3399, 0.0087, 0.0125], ["N", 0.1641, 0.1643, 0.0139], ["N", 0.332, 0.4988, 0.0135], ["N", 0.5053, 0.8414, 0.0143], ["N", 0.5041, 0.3356, 0.0149], ["N", 0.6683, 0.6685, 0.0151], ["N", 0.8362, 0.999, 0.0128], ["N", 0.6796, 0.1742, 0.0127], ["N", 0.8365, 0.5041, 0.0107], ["N", 0.0002, 0.8327, 0.0125], ["N", 0.0039, 0.3408, 0.0136], ["Ga", 0.1666, 0.6676, 0.0547], ["Ga", 0.3347, 0.0015, 0.0539], ["Ga", 0.1656, 0.1646, 0.0546], ["Ga", 0.3337, 0.4996, 0.0549], ["Ga", 0.5021, 0.8357, 0.0547], ["Ga", 0.5008, 0.3335, 0.0548], ["Ga", 0.6678, 0.6673, 0.0547], ["Ga", 0.8341, 0.9995, 0.0536], ["Ga", 0.669, 0.1681, 0.0537], ["Ga", 0.8333, 0.5012, 0.053], ["Ga", 0.9987, 0.8327, 0.0534], ["Ga", 0.9993, 0.3341, 0.0546], ["N", 0.0, 0.5, 0.0677], ["N", 0.1667, 0.8333, 0.0677], ["N", 0.0, 0.0, 0.0677], ["N", 0.1667, 0.3333, 0.0677], ["N", 0.3333, 0.6667, 0.0677], ["N", 0.3333, 0.1667, 0.0677], ["N", 0.5, 0.5, 0.0677], ["N", 0.6667, 0.8333, 0.0677], ["N", 0.5, 0.0, 0.0677], ["N", 0.6667, 0.3333, 0.0677], ["N", 0.8333, 0.6667, 0.0677], ["N", 0.8333, 0.1667, 0.0677], ["Ga", 0.0, 0.5, 0.1087], ["Ga", 0.1667, 0.8333, 0.1087], ["Ga", 0.0, 0.0, 0.1087], ["Ga", 0.1667, 0.3333, 0.1087], ["Ga", 0.3333, 0.6667, 0.1087], ["Ga", 0.3333, 0.1667, 0.1087], ["Ga", 0.5, 0.5, 0.1087], ["Ga", 0.6667, 0.8333, 0.1087], ["Ga", 0.5, 0.0, 0.1087], ["Ga", 0.6667, 0.3333, 0.1087], ["Ga", 0.8333, 0.6667, 0.1087], ["Ga", 0.8333, 0.1667, 0.1087], ["N", 0.1667, 0.6667, 0.1221], ["N", 0.3333, 1.0, 0.1221], ["N", 0.1667, 0.1667, 0.1221], ["N", 0.3333, 0.5, 0.1221], ["N", 0.5, 0.8333, 0.1221], ["N", 0.5, 0.3333, 0.1221], ["N", 0.6667, 0.6667, 0.1221], ["N", 0.8333, 1.0, 0.1221], ["N", 0.6667, 0.1667, 0.1221], ["N", 0.8333, 0.5, 0.1221], ["N", 0.0, 0.8333, 0.1221], ["N", 1.0, 0.3333, 0.1221], ["Ga", 0.1667, 0.6667, 0.1631], ["Ga", 0.3333, 1.0, 0.1631], ["Ga", 0.1667, 0.1667, 0.1631], ["Ga", 0.3333, 0.5, 0.1631], ["Ga", 0.5, 0.8333, 0.1631], ["Ga", 0.5, 0.3333, 0.1631], ["Ga", 0.6667, 0.6667, 0.1631], ["Ga", 0.8333, 1.0, 0.1631], ["Ga", 0.6667, 0.1667, 0.1631], ["Ga", 0.8333, 0.5, 0.1631], ["Ga", 0.0, 0.8333, 0.1631], ["Ga", 1.0, 0.3333, 0.1631], ["N", 0.0, 0.5, 0.1765], ["N", 0.1667, 0.8333, 0.1765], ["N", 0.0, 0.0, 0.1765], ["N", 0.1667, 0.3333, 0.1765], ["N", 0.3333, 0.6667, 0.1765], ["N", 0.3333, 0.1667, 0.1765], ["N", 0.5, 0.5, 0.1765], ["N", 0.6667, 0.8333, 0.1765], ["N", 0.5, 0.0, 0.1765], ["N", 0.6667, 0.3333, 0.1765], ["N", 0.8333, 0.6667, 0.1765], ["N", 0.8333, 0.1667, 0.1765], ["Ga", 0.0, 0.5, 0.2174], ["Ga", 0.1667, 0.8333, 0.2174], ["Ga", 0.0, 0.0, 0.2174], ["Ga", 0.1667, 0.3333, 0.2174], ["Ga", 0.3333, 0.6667, 0.2174], ["Ga", 0.3333, 0.1667, 0.2174], ["Ga", 0.5, 0.5, 0.2174], ["Ga", 0.6667, 0.8333, 0.2174], ["Ga", 0.5, 0.0, 0.2174], ["Ga", 0.6667, 0.3333, 0.2174], ["Ga", 0.8333, 0.6667, 0.2174], ["Ga", 0.8333, 0.1667, 0.2174], ["N", 0.1667, 0.6667, 0.2308], ["N", 0.3333, 1.0, 0.2308], ["N", 0.1667, 0.1667, 0.2308], ["N", 0.3333, 0.5, 0.2308], ["N", 0.5, 0.8333, 0.2308], ["N", 0.5, 0.3333, 0.2308], ["N", 0.6667, 0.6667, 0.2308], ["N", 0.8333, 1.0, 0.2308], ["N", 0.6667, 0.1667, 0.2308], ["N", 0.8333, 0.5, 0.2308], ["N", 0.0, 0.8333, 0.2308], ["N", 1.0, 0.3333, 0.2308], ["H", 0.3333, 1.0, 0.2522], ["H", 0.1667, 0.1667, 0.2522], ["H", 0.3333, 0.5, 0.2522], ["H", 0.5, 0.8333, 0.2522], ["H", 0.6667, 0.6667, 0.2522], ["H", 0.6667, 0.1667, 0.2522], ["H", 0.8333, 0.5, 0.2522], ["H", 0.0, 0.8333, 0.2522], ["H", 1.0, 0.3333, 0.2522], ["O", 0.4109, 0.7779, 0.8546], ["O", 0.0692, 0.998, 0.6982], ["O", 0.272, 0.7786, 0.7128], ["O", 0.6286, 0.2808, 0.6246], ["Nb", 0.6094, 0.7322, 0.6954], ["O", 0.5878, 0.2974, 0.9597], ["N", 0.3608, 0.0243, 0.6826], ["O", 0.4424, 0.995, 0.7489], ["Nb", 0.0205, 0.7363, 0.7698], ["O", 0.3953, 0.6482, 0.7575], ["N", 0.4784, 0.3406, 0.9133], ["O", 0.4686, 0.1659, 0.7877], ["O", 0.6539, 0.8028, 0.9632], ["O", 0.0043, 0.6922, 0.6941], ["Si", 0.4717, 0.3501, 0.9492], ["Si", 0.3492, 0.5172, 0.8344], ["Si", 0.6142, 0.3028, 0.7796], ["Si", 0.5097, 0.8264, 0.637], ["Si", 0.9399, 0.1571, 0.9348], ["Nb", 0.4767, 0.7081, 0.894], ["Si", 0.3208, 0.3074, 0.6385], ["O", 0.178, 0.0735, 0.8249], ["Nb", 0.4659, 0.103, 0.6505], ["O", 0.8902, 0.9143, 0.7438], ["Si", 0.985, 0.34, 0.7093], ["O", 0.6237, 0.5765, 0.7155], ["O", 0.769, 0.0778, 0.9315], ["N", 0.5852, 0.6515, 0.9158], ["O", 0.1035, 0.1973, 0.8644], ["N", 0.3177, 0.3595, 0.828], ["O", 0.661, 0.815, 0.7777], ["O", 0.7593, 0.6505, 0.8325], ["O", 0.6338, 0.4178, 0.8586], ["Nb", 0.9805, 0.6255, 0.6492], ["O", 0.048, 0.6638, 0.877], ["Si", 0.1373, 0.6583, 0.697], ["O", 0.3597, 0.6954, 0.9649], ["O", 0.8786, 0.4828, 0.8317], ["O", 0.0462, 0.9657, 0.9613], ["Si", 0.696, 0.0675, 0.9006], ["O", 0.8094, 0.7923, 0.6865], ["O", 0.2882, 0.1316, 0.7289], ["Nb", 0.7904, 0.3057, 0.6491], ["O", 0.0009, 0.8192, 0.8058], ["O", 0.9706, 0.1658, 0.9685], ["Nb", 0.4009, 0.1383, 0.8982], ["O", 0.2048, 0.8498, 0.9607], ["N", 0.1187, 0.5103, 0.713], ["N", 0.9868, 0.3282, 0.7926], ["O", 0.4594, 0.4455, 0.6276], ["O", 0.5437, 0.8212, 0.6694], ["O", 0.6507, 0.4172, 0.8038], ["O", 0.9074, 0.3361, 0.6805], ["Si", 0.812, 0.9467, 0.7697], ["Si", 0.1615, 0.9302, 0.8147], ["N", 0.5186, 0.5076, 0.9626], ["Si", 0.6486, 0.6658, 0.9498], ["O", 0.9989, 0.3182, 0.9238], ["O", 0.0357, 0.7792, 0.9211], ["O", 0.2498, 0.0466, 0.9232], ["Nb", 0.5817, 0.5039, 0.8868], ["Nb", 0.2449, 0.7748, 0.8685], ["O", 0.5455, 0.0444, 0.9624], ["N", 0.4811, 0.9271, 0.8046], ["N", 0.0602, 0.5306, 0.96], ["O", 0.8288, 0.1206, 0.879], ["Nb", 0.037, 0.4837, 0.8127], ["O", 0.6571, 0.8605, 0.6225], ["O", 0.2034, 0.5344, 0.8373], ["O", 0.3005, 0.2794, 0.6725], ["Nb", 0.8202, 0.8483, 0.8301], ["O", 0.8979, 0.494, 0.9161], ["Si", 0.737, 0.4934, 0.8312], ["N", 0.9961, 0.7414, 0.6186], ["Nb", 0.314, 0.9714, 0.7211], ["Nb", 0.194, 0.1937, 0.7052], ["O", 0.5689, 0.5572, 0.7691], ["Si", 0.9576, 0.0808, 0.8785], ["Si", 0.5188, 0.6639, 0.7789], ["O", 0.7947, 0.6693, 0.9592], ["O", 0.0386, 0.2269, 0.7051], ["Si", 0.935, 0.6417, 0.9011], ["N", 0.2863, 0.6766, 0.9071], ["O", 0.6353, 0.1779, 0.671], ["O", 0.8961, 0.977, 0.7991], ["O", 0.1811, 0.2938, 0.625], ["N", 0.8476, 0.6533, 0.7496], ["N", 0.0715, 0.6121, 0.7825], ["N", 0.604, 0.1556, 0.9093], ["Si", 0.6664, 0.5406, 0.7453], ["O", 0.1155, 0.8573, 0.7374], ["O", 0.1561, 0.653, 0.6633], ["Si", 0.2315, 0.2123, 0.8442], ["O", 0.2458, 0.9324, 0.7867], ["O", 0.3373, 0.1787, 0.8667], ["O", 0.9932, 0.0831, 0.9127], ["O", 0.6617, 0.8694, 0.8366], ["O", 0.6294, 0.8367, 0.7231], ["O", 0.7267, 0.2525, 0.7797], ["Si", 0.6372, 0.1862, 0.9448], ["Si", 0.9393, 0.411, 0.9379], ["N", 0.9106, 0.9284, 0.8623], ["O", 0.3385, 0.1692, 0.6275], ["O", 0.9689, 0.4721, 0.6257], ["O", 0.5891, 0.9049, 0.8949], ["O", 0.3795, 0.684, 0.6245], ["N", 0.4541, 0.651, 0.8118], ["O", 0.7869, 0.6245, 0.8934], ["O", 0.2668, 0.357, 0.732], ["O", 0.6232, 0.3774, 0.7497], ["O", 0.8072, 0.0835, 0.7619], ["Nb", 0.934, 0.8222, 0.715], ["O", 0.8235, 0.1906, 0.6257], ["Si", 0.5048, 0.82, 0.8238], ["Si", 0.1238, 0.9163, 0.9407], ["Si", 0.8586, 0.245, 0.7682], ["O", 0.3381, 0.9396, 0.8874], ["O", 0.8019, 0.2969, 0.9565], ["O", 0.3294, 0.2355, 0.9647], ["Si", 0.4221, 0.001, 0.7837], ["Nb", 0.2251, 0.6901, 0.9433], ["O", 0.8937, 0.3124, 0.737], ["Nb", 0.2987, 0.5346, 0.7269], ["N", 0.4733, 0.9614, 0.6285], ["N", 0.4594, 0.5653, 0.8674], ["O", 0.2086, 0.8547, 0.8382], ["O", 0.7995, 0.4929, 0.6578], ["O", 0.4038, 0.5857, 0.6958]]}, "definitions": "The barrier for holes is the channel's valence edge less the insulator's, and that for electrons is the insulator's conduction edge less the channel's. By our own rule, the glass's valence edge passes over one filled level for every 20 anions, which in oxides usually puts it 0.2 to 0.7 eV under the highest, and with nitrogen can put it further. Its conduction edge passes over up to as many empty levels that are spread over fewer than ten atoms.", "run_times": ["r²SCAN and HSE06 on the channel's crystal (4 atoms): 11 s on 16 vCPUs (Intel Xeon).", "melt, quench and vibrations of the glass with PET-MAD, 6 runs (111 atoms): 1,052 to 2,644 s each on 4 vCPUs (AMD EPYC, Intel Xeon).", "r²SCAN relaxation of the glass in the DFT code, 6 runs (111 atoms): 188 to 698 s each on 16 vCPUs (AMD EPYC).", "levels of the glass in the DFT code, once with HSE06 and twice with dielectric-dependent PBE0, 6 runs (111 atoms): 223 to 380 s each on 16 vCPUs (AMD EPYC).", "melt and quench of the insulator on the channel with PET-MAD, 10 runs (296 atoms): 848 to 4,477 s each on 16 vCPUs (AMD EPYC, Intel Xeon).", "r²SCAN relaxation of the stack in the DFT code, 10 runs (386 atoms): 405 to 995 s each on 16 vCPUs (AMD EPYC, Intel Xeon)."]}